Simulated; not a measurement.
{"title": "Si in place of In, by its depth in InN(0001)-2×2 with In adatoms", "sort": "surface segregation", "process": "epitaxy on InN from the vapour, or its doping, pretreatment or contamination", "equation": "Si (deep) + In (shallow) → Si (shallow) + In (deep)", "surface": "InN(0001)-2×2 with In adatoms: the face that ends in In, with one adatom over a second-layer atom (the T4 site) and one rest atom in each 2×2 unit. It is clean.", "series": [{"series": "surface segregation, as the crystal changes (dopant: Si; its sublattice: cation sites; face: (0001)-2×2 with metal adatoms; cover: none)", "what_changes": "the crystal", "here": "InN"}, {"series": "surface segregation, as the dopant changes (its sublattice: cation sites; crystal: InN; face: (0001)-2×2 with metal adatoms; cover: none)", "what_changes": "the dopant", "here": "Si"}, {"series": "surface segregation, as the face changes (dopant: Si; its sublattice: cation sites; crystal: InN; cover: none)", "what_changes": "the face", "here": "(0001)-2×2 with metal adatoms"}], "method": {"slab": "The slab has 10 atomic layers, and was built at the bulk's r²SCAN+rVV10 lattice constants. Its lowest two layers are held, as is the underside's ending of H on three dangling bonds in four and BF₃ on the fourth. The top's reconstruction and cover were chosen, and weren't tested against others. The dopant was relaxed from the lattice's sites, and from those with four neighbours in the lattice also with one bond stretched. No other form, such as an interstitial, was searched for. For this record DFT relaxed all but the 45 held atoms of the slab's 144 (In₆₂B₃SiN₆₀H₉F₉), in a periodic cell of 12.25 by 12.25 Å at 120° (1.30 nm²) that is 30 Å high.", "dft": "Plane-wave PAW DFT in our DFT code, with a cutoff of 570 eV (around which the plane waves fade out), a 2×2 mesh of k-points shifted from Γ by 0.5 and 0.5 of a step, Gaussian smearing of 0.02 eV and a dipole correction. Structures were converged on r²SCAN+rVV10's own forces, to 0.03 eV/Å unless a doubt says otherwise, by our optimiser, in which a learned potential only chooses the next point. Each energy is then a single point with a search for lower electronic states, magnetic ones included. The values in HSE06-D3(BJ), rev-vdW-DF2 and RPBE are such single points on r²SCAN+rVV10's structures, and not those methods' own minima or saddles. RPBE has no dispersion term, so can put a state that dispersion binds, as it does a large adsorbed molecule, far too high.", "search": "Each slab was relaxed by DFT from the built lattice, with no search for rebuilt forms, so a lower form may exist.", "warnings": "The optimiser's points go through the program's interface for dynamics, which can warn of a trajectory's energy whenever the search jumps to an unrelated structure. A real change of electronic state at a given structure shows against its single point, and is then listed as a doubt."}, "known_errors": ["This sort of step missed our check against measurements. Against 6 measured segregation enthalpies on Si(001) and Ge(001), r²SCAN+rVV10 was off by 0.29 eV on average (53% of their mean size), and too low in 4. On the same structures the error was 0.30 eV (53%) in HSE06-D3(BJ), 0.26 eV (47%) in rev-vdW-DF2, 0.28 eV (51%) in RPBE. Of 9 differences over 0.3 eV between those cases, r²SCAN+rVV10 had the right sign in 8, and was off by 0.39 eV (72%) on average. The references are all one laboratory's, from growth that may not have reached equilibrium, and no compound was checked.", "On our structures, mostly of non-metals, VASP's single points repeated 133 of r²SCAN+rVV10's barriers to 0.008 eV on average (1% of their mean size), and 159 reaction energies to 0.012 eV (1%). A finer k-mesh moved such values by under 0.01 eV on average (under 1%), and by 0.17 eV at most.", "Segregation energies can depend more on the k-mesh than that average, where the dopant gives a carrier. A dopant can also give its carrier to the surface's own states, and its energy then needn't have levelled off by the deep reference's layer.", "Energies are electronic ones, extrapolated to no smearing, with no zero-point, thermal or entropy terms and no spin–orbit coupling. They hold for this slab and coverage, and the slab's size wasn't varied for this case."], "doubts": ["This thin slab has an unscreened field from the crystal's polarisation, which a thick film lacks. It shifts a charged dopant's energy with depth, so these values aren't a thick film's."], "values": [{"quantity": "segregation energy to an adatom's place", "definition": "The neutral slab's energy with the Si atom there, less that with it in the fifth atomic layer, so it's negative where the shallower site is favoured. There is one Si atom to 130 Å² of the face, so neither state is the dilute bulk's. Where a layer has several such sites, the lowest counts.", "eV": {"r²SCAN+rVV10": 2.6, "HSE06-D3(BJ)": 2.46, "rev-vdW-DF2": 2.89, "RPBE": 2.91}, "agreement": "The slab's 3 methods with dispersion agree on the sign, and span 0.43 eV, or 17% of r²SCAN+rVV10's value. RPBE, without dispersion, has the same sign as r²SCAN+rVV10."}, {"quantity": "segregation energy to the top atomic layer (a site that bears an adatom)", "definition": "As for the value before, at this site.", "eV": {"r²SCAN+rVV10": 0.39, "HSE06-D3(BJ)": 0.33, "rev-vdW-DF2": 0.38, "RPBE": 0.31}, "agreement": "The slab's 3 methods with dispersion agree on the sign, and span 0.06 eV, or 15% of r²SCAN+rVV10's value. RPBE, without dispersion, has the same sign as r²SCAN+rVV10."}, {"quantity": "segregation energy to the top atomic layer (a threefold site)", "definition": "As for the value before, at this site.", "eV": {"r²SCAN+rVV10": 0.55, "HSE06-D3(BJ)": 0.55, "rev-vdW-DF2": 0.49, "RPBE": 0.38}, "agreement": "The slab's 3 methods with dispersion agree on the sign, and span 0.06 eV, or 11% of r²SCAN+rVV10's value. RPBE, without dispersion, has the same sign as r²SCAN+rVV10."}, {"quantity": "segregation energy to the third atomic layer", "definition": "As for the value before, at this site.", "eV": {"r²SCAN+rVV10": -0.37, "HSE06-D3(BJ)": -0.46, "rev-vdW-DF2": -0.28, "RPBE": -0.22}, "agreement": "The slab's 3 methods with dispersion agree on the sign, and span 0.18 eV, or 49% of r²SCAN+rVV10's value. RPBE, without dispersion, has the same sign as r²SCAN+rVV10."}], "notes": ["In HSE06-D3(BJ) the total moment of 5 of the states doesn't fit the number of electrons, since levels are partly filled over the k-points. A state with a gap may lie lower in that method."], "states": {"about": "All of these are r²SCAN+rVV10's, unless a key names another method. An atom's number is its place in the cell, and a bonded neighbour is any atom within about 1.3 times the sum of the covalent radii, which at a saddle can be a mere contact. A slab's gap and edges are those of the whole thin slab at its k-points, surface states and underside included, so they aren't the material's own. Those points omit Γ, so they can overstate even the slab's gap, and serve only to compare states. The dipole is the whole cell's, and is positive where its positive end is on top.", "each": [{"state": "Si in an adatom's place", "formula": "In₆₂B₃SiN₆₀H₉F₉", "forms_relaxed_by_dft": 1, "bonded_neighbours_Å": {"Si143": "N16 2.30, In4 2.55, In6 2.55, In1 2.55"}, "bader_charges_e": {"Si143": -0.11}, "gap_eV": {"r²SCAN+rVV10": 0.0, "HSE06-D3(BJ)": 0.0}, "dipole_e_Å": 1.6, "positions_Å": "In1 4.06 -0.04 20.19; In4 7.19 1.77 20.19; In6 4.06 3.58 20.19; N16 5.11 1.77 19.35; Si143 5.11 1.77 21.66"}, {"state": "Si in the top atomic layer (a site that bears an adatom)", "formula": "In₆₂B₃SiN₆₀H₉F₉", "forms_relaxed_by_dft": 2, "bonded_neighbours_Å": {"Si6": "N16 1.71, N17 1.78, N20 1.78, In143 2.70"}, "bader_charges_e": {"Si6": 2.51}, "gap_eV": {"r²SCAN+rVV10": 0.0, "HSE06-D3(BJ)": 0.0}, "dipole_e_Å": 1.61, "positions_Å": "Si6 4.08 3.54 19.78; N16 4.90 2.12 19.29; N17 2.34 3.59 19.43; N20 4.91 5.08 19.43; In143 4.85 2.21 22.01"}, {"state": "Si in the top atomic layer (a threefold site)", "formula": "In₆₂B₃SiN₆₀H₉F₉", "forms_relaxed_by_dft": 1, "bonded_neighbours_Å": {"Si3": "N17 1.71, N13 1.71, N15 1.71"}, "bader_charges_e": {"Si3": 2.95}, "gap_eV": {"r²SCAN+rVV10": 0.0, "HSE06-D3(BJ)": 0.0}, "dipole_e_Å": 1.59, "positions_Å": "Si3 1.02 1.77 19.50; N13 1.88 0.29 19.42; N15 -0.69 1.77 19.42; N17 1.88 3.25 19.42"}, {"state": "Si in the third atomic layer", "formula": "In₆₂B₃SiN₆₀H₉F₉", "forms_relaxed_by_dft": 4, "bonded_neighbours_Å": {"Si28": "N16 1.73, N42 1.82, N40 1.82, N37 1.82"}, "bader_charges_e": {"Si28": 3.1}, "gap_eV": {"r²SCAN+rVV10": 0.0, "HSE06-D3(BJ)": 0.0}, "dipole_e_Å": 1.61, "positions_Å": "N16 5.11 1.77 18.97; Si28 5.11 1.77 17.25; N37 4.25 0.29 16.61; N40 6.81 1.77 16.62; N42 4.25 3.25 16.62"}, {"state": "Si in the fifth atomic layer", "formula": "In₆₂B₃SiN₆₀H₉F₉", "forms_relaxed_by_dft": 4, "bonded_neighbours_Å": {"Si54": "N42 1.78, N64 1.81, N65 1.81, N68 1.81"}, "bader_charges_e": {"Si54": 3.1}, "gap_eV": {"r²SCAN+rVV10": 0.0, "HSE06-D3(BJ)": 0.0}, "dipole_e_Å": 1.38, "positions_Å": "N42 4.09 3.53 16.16; Si54 4.09 3.54 14.38; N64 4.94 2.06 13.78; N65 2.38 3.53 13.79; N68 4.94 5.01 13.79"}]}, "run_times": ["r²SCAN+rVV10 relaxation in our DFT code, with the learned potential PET-MAD choosing the steps, 12 runs (144 atoms): 707 to 9,372 s each on 32 vCPUs (AMD EPYC, Intel Xeon).", "r²SCAN+rVV10 single point in our DFT code, with a search for lower electronic states, 12 runs (144 atoms): 216 to 792 s each on 32 vCPUs (AMD EPYC, AMD EPYC 9755, Intel Xeon).", "rev-vdW-DF2 single point in our DFT code, with a search for lower electronic states, 5 runs (144 atoms): 209 to 302 s each on 32 vCPUs (AMD EPYC, AMD EPYC 9755, Intel Xeon).", "RPBE single point in our DFT code, with a search for lower electronic states, 5 runs (144 atoms): 167 to 313 s each on 32 vCPUs (AMD EPYC, AMD EPYC 9755).", "HSE06-D3(BJ) single point in our DFT code, with a search for lower electronic states, 5 runs (144 atoms): 38 to 40 s each on one H100."]}